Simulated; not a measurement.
{"formula": "RbAuI2Br", "space_group": "C2/m", "property": "effective masses", "method": {"name": "r²SCAN+rVV10 without spin–orbit coupling or phonons, as the bare bands' conductivity masses, averaged over each edge's carriers at 300 K", "program": "The DFT code and BoltzTraP2 26.3.1", "known_error": "We have no test on the edges of a gap that may lie between d levels, whose masses depend strongly on the functional."}, "notes": ["A carrier's mass is the harmonic mean over directions.", "The distance to the next band is the least at one k-point, among the states within 0.1 eV of the edge.", "Spin–orbit coupling on its heavy atoms can change the masses markedly.", "Values are capped at 50 mₑ. A heavier mass is only rough, and the interpolation's noise can make it far too light.", "Coordinates of k are in the reciprocal axes of the conventional cell."], "caution": "The crystal's structure or ground state is in some doubt; see the notes after the results.", "values": {"electron_mass_mₑ": 0.17, "electron_masses_by_direction_mₑ": {"along c": 0.078, "along b": 0.2, "normal to the bc plane": "over 50"}, "electron_density_of_states_mass_mₑ": 0.87, "effective_density_of_conduction_states_at_300_K_per_cm3": 2e+19, "conduction_bottom_at": "near k = (0, 0.5, 0)", "distance_to_the_next_conduction_band_eV": 2.46, "hole_mass_mₑ": 0.28, "hole_masses_by_direction_mₑ": {"along b": 0.19, "at 4° from c": 0.2, "at 4° from the normal to the bc plane": 1.6}, "hole_density_of_states_mass_mₑ": 0.81, "effective_density_of_valence_states_at_300_K_per_cm3": 1.8e+19, "valence_top_at": "near k = (0.5, 0, −0.43)", "distance_to_the_next_valence_band_eV": 0.37}, "structure": {"cell": {"a": 13.279, "b": 7.899, "c": 8.397, "beta": 123.02}, "sites": [["Rb", "4i", 0.2438, 0, 0.7671], ["Au", "2a", 0, 0, 0], ["Au", "2d", 0, 0.5, 0.5], ["I", "8j", 0.0303, 0.2618, 0.3023], ["Br", "4i", 0.2188, 0, 0.158]], "relaxed_in": "r²SCAN+rVV10", "starting_structure": "a calculated one, made by putting other elements into a structure from the Materials Project or the Crystallography Open Database and relaxing it with the learned potential PET-OMat"}, "ground_state": {"method": "r²SCAN+rVV10", "program": "dft", "energy_above_hull_meV_per_atom": 0, "magnetic_order": "none"}, "notes_on_the_results": {"notes": ["Electrons, whose edge lies at a point near k = (0, 0.5, 0): 0.078 mₑ along c, 0.20 along b and 300 normal to the bc plane, with a harmonic mean of 0.17. Their density-of-states mass, with all bands and valleys, is 0.87 mₑ. At the edge's own wavevector, the next band lies 2.77 eV higher. Among the states within 0.1 eV of the edge, that vertical distance falls to about 2.46 eV.", "The remaining notes are on the crystal's structure and ground state.", "In r²SCAN+rVV10, a gap as narrow as this crystal's is often half the real one, or less."]}, "run_times": {"this_property": ["r²SCAN+rVV10 single point with band energies, 6 runs (10 atoms, 4×4×4 k-mesh): from 16 s (bands at 44 k-points) to 44 s (bands at 320 k-points) on 16 vCPUs (Intel Xeon), summing to 3.2 min.", "r²SCAN+rVV10 single point with band energies (10 atoms, 4×4×4 k-mesh, bands at 1 k-point): 24 s on 4 vCPUs (Intel Xeon).", "BoltzTraP2, band interpolation and Boltzmann transport (10 atoms, 3 bands, 804 irreducible k-points): 19 s on 4 vCPUs (Intel Xeon).", "Together these used 54 vCPU-minutes."]}}